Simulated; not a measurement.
{"formula": "ZrFePt6", "space_group": "P4/mmm", "property": "orbital make-up of the electronic states", "method": {"name": "r²SCAN, with Löwdin's projections of the states", "program": "our DFT code", "known_error": "In our tests on 61 crystals, our DFT code and VASP agreed within 0.05 eV on a centre and 1 point on a share nine times in ten, but another choice of orbitals often changes a share by 10 to 60% of itself, and typically moves a centre by 0.1 eV, or by 0.3 for an early metal's d and 0.7 for a metal's p."}, "notes": ["Our DFT code projects the states on free atoms' orbitals, made orthogonal by Löwdin's method, and our own script averages over energy, so counts and shares are approximate.", "A shell's centre is the mean energy of the middle 80% of its filled states, over all its element's atoms, and its marks are the means around their 10% and 90% points. Its count includes its share of the bonds, so a formally empty shell has one too.", "Energies are from the Fermi level, and states are counted down to −12 eV, or −17 for Zr 4d. A shell may have gaps between its marks, so its centre is a mean and needn't be a level. Weight in a distant band can pull a mark far out, and the centre too.", "Densities of states are of both spins, and are converged to about 5%, except beside narrow peaks and in dips. Those at the Fermi level are averaged over about 0.1 eV, so beside a steep edge they take in its tail.", "The rest of the states lies in shells that aren't named, such as most elements' outer s, or in no orbital, as between the atoms. Most metals' empty p shells aren't projected on, so their neighbours' counts and shares take in part of that weight.", "These states are calculated without spin–orbit coupling, which would split Pt 5d.", "The remaining notes are on the crystal's structure and ground state.", "r²SCAN puts the magnetic metals Cr, Fe and Co too low in energy beside many of their compounds, so one that has been made can seem unstable, most of all where that element is among its competing phases.", "r²SCAN can give a metal moments that are too large, or that the real one lacks, and can choose the wrong order."], "values": {"filled_shells": {"Zr 4d": {"electrons_per_atom": 2.9, "centre_eV": -3.78, "lower_mark_eV": -6.4, "upper_mark_eV": -1.0}, "Fe 3d": {"electrons_per_atom": 6.3, "centre_eV": -4.36, "lower_mark_eV": -6.2, "upper_mark_eV": -1.5}, "Pt 5d": {"electrons_per_atom": 9.0, "centre_eV": -3.62, "lower_mark_eV": -6.0, "upper_mark_eV": -1.2}}, "states_at_the_fermi_level_per_eV_per_atom": 0.49, "mean_states_per_eV_per_atom_in_ranges_from_the_fermi_level": {"−1.5 to 0 eV": 0.77, "−0.3 to 0 eV": 0.66, "0 to 0.3 eV": 0.38, "0 to 1.5 eV": 0.55}, "shares_at_the_fermi_level_percent": {"Pt 5d": 79, "Fe 3d": 10, "Zr 4d": 3, "the rest": 8}, "states_at_the_fermi_level_per_eV_per_atom_of_its_element": {"Zr 4d": 0.13, "Fe 3d": 0.38, "Pt 5d": 0.52}}, "structure": {"cell": {"a": 3.962, "c": 7.887}, "sites": [["Zr", "1a", 0, 0, 0], ["Fe", "1b", 0, 0, 0.5], ["Pt", "1c", 0.5, 0.5, 0], ["Pt", "1d", 0.5, 0.5, 0.5], ["Pt", "4i", 0, 0.5, 0.2568]], "relaxed_in": "r²SCAN", "starting_structure": "a calculated one from the Alexandria database"}, "ground_state": {"method": "r²SCAN", "program": "our DFT code", "energy_above_hull_meV_per_atom": 2, "magnetic_order": "antiferromagnetic"}, "notes_on_the_results": {"notes": ["Within 1.5 eV of the Fermi level the density of states, per eV and atom and averaged over about 0.1 eV, is highest (1.17) at +0.60 eV. It stays above half of that from +0.43 to +0.97 eV. Within 1.5 eV of the Fermi level it is lowest (0.17) at +1.25 eV."]}, "run_times": {"this_property": ["Our DFT code, r²SCAN single point with density of states (16 atoms, 225 k-points, 1,377-point k-mesh for the density of states, spin-polarised): 74 s on 16 vCPUs (AMD EPYC)."]}}